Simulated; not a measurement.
{"formula": "YScGe", "space_group": "P-62m", "property": "magnetic ground state among collinear orders", "method": {"name": "r²SCAN", "program": "dft", "known_error": "On metals with no moment on V to Ni or in an f shell in our tests, it told rightly whether a magnet has a net moment or is an antiferromagnet in 4 of 7, gave moments to 7 of 18 that have no magnetic order, and made weak magnets' moments several times too large. Its competing phases and elements may have used any of our builds. Put on one zero, their energies agreed within 0.13 meV per atom in nine of ten, but about one magnetic run in fifty ended in another state."}, "notes": ["The moments are spins alone, and a site's is that within a sphere whose radius is about 0.4 of its atom's shortest bond.", "A label such as Ge1 counts that element's sites, in the structure's order.", "The polarisation is averaged over about 0.1 eV.", "r²SCAN can give a metal moments that are too large, or that the real one lacks, and can choose the wrong order."], "caution": "Some of these results are doubtful; see the notes after them.", "structure": {"cell": {"a": 7.568, "c": 4.19}, "sites": [["Y", "3f", 0.4116, 0, 0], ["Sc", "3g", 0.7528, 0, 0.5], ["Ge", "1a", 0, 0, 0], ["Ge", "2d", "1/3", "2/3", 0.5]], "relaxed_in": "r²SCAN", "starting_structure": "a calculated one from the Alexandria database"}, "values": {"magnetic_order": "ferromagnetic", "kind_of_order_is_decided_in_this_method": true, "net_moment_μB_per_formula_unit": 1.98, "magnetisation_T": 0.33, "site_moments_μB": {"Y": 0.4, "Sc": 0.6, "Ge1": -0.09, "Ge2": -0.07}, "spin_polarisation_at_fermi_level_percent": 82, "list_of_orders": [{"order": "parallel spins", "energy_meV_per_magnetic_atom": 0}, {"order": "spins opposed in none of the Sc–Y pairs at 3.33 Å, none at 3.43 Å, none of the Y–Y pairs at 4.19 Å and 2/3 of the Sc–Sc pairs at 5.03 Å (0.3 μB on only 1/3 of the Y)", "energy_meV_per_magnetic_atom": 35}, {"order": "parallel spins (0.4 μB on only 2/3 of the Y and 0.4 μB on Sc)", "energy_meV_per_magnetic_atom": 43}]}, "ground_state": {"method": "r²SCAN", "program": "dft", "energy_above_hull_meV_per_atom": 0}, "notes_on_the_results": {"notes": ["By their coarse meshes of k-points, the list's energies can be several meV off.", "This is the lowest state found from 12 collinear starts. The list's distances and energies, per Y or Sc atom, are from rougher runs with fewer k-points, on the structure relaxed from parallel spins. With the two compared states relaxed and with the full k-points, the best other state lies 34 meV per Y or Sc atom higher. The list leaves out further states, from +59 up."]}}